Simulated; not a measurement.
{"film": "amorphous Ga–Zn oxide (Ga:Zn = 5:1)", "defect": "an oxygen vacancy", "method": "Plane-wave PAW DFT in VASP 6.6.1, with the potentials In_d, Ga_d_GW, Zn, O and H, at 450 eV, in a periodic amorphous cell of about 72 metal atoms, made self-consistent at the one k-point (¼, ¼, ¼). Each run begins with a rough one in PBEsol, which in a charged cell gives a BRMIX warning, as it starts from neutral atoms. Every run is a single point at a structure that r²SCAN relaxed in our DFT code, in a cell that a learned potential had quenched. A defect's structure is a minimum from a search about one site. It needn't be the lowest there, nor its charge the stable one. The cell has one defect for about 100 O, and a uniform background cancels any charge. Its O are matched to the perfect film's by the least movement, which also names any vacant site, and a distance from the defect is from the nearest of that site and its H. The O K edge is the absorption of X-rays by one O's 1s electron, in the dipole approximation, as the mean of three polarisations. The cell is made self-consistent, without spin, with a whole 1s electron or half of one taken from that O and from the cell, in the meta-GGA r²SCAN or LAK. With that density held, the empty levels are found at four special k-points. A line's energy is its level, plus the cost in total energy of the whole hole in the same functional, plus one constant for each method, which puts crystalline ZnO's highest peak at 537.6 eV, the median of seven published spectra, which span 1.1 eV. Lines are Gaussians, 1 eV wide at half height, and there are no vibrations or excitations of a second electron. Everything is for 528 to 548 eV. The edge is where the cross-section first reaches 0.25 Mb, the mean energy is weighted by it, and a peak is a maximum that stands out by 3% of the highest. An initial-state shift is the depth of r²SCAN's 1s level with no hole, less the mean in the perfect cell. For that, the levels of the half of the atoms that lie furthest from the defect are aligned with the perfect cell's. The O is the hydroxyl's, or at a vacancy the one within 4 Å whose level the vacancy changes most, up or down. It's compared with the O at the same site of the perfect film. A film's spectrum would be the mean over all its O. In, Ga and Zn count as bonded to O within 2.65, 2.35 and 2.5 Å, and to H within 2.45, 2.2 and 2.25, and H to O within 1.3.", "film's_making": "The film is modelled by 8 cubic, periodic and stoichiometric cells of 174 atoms, with no surface and no hydrogen of their own. A learned potential cooled each from a melt, at 10 K/ps from 1,900 to 700 K, at no pressure. r²SCAN relaxed the cells to zero pressure, though a cube keeps a shear stress of about 1 GPa, and aged them: it put a vacancy (neutral, and +2) or a proton at each O, or a hydride beside each metal atom, relaxed, undid that and relaxed again, and kept any form that was over 0.04 eV lower with no O–O or metal–metal bond. A wider search can still find lower ones. A sputtered or ALD film isn't made so, and its structure may differ.", "known_errors": "At three sites in r²SCAN with a whole hole, a 3×3×3 mesh in place of the four k-points changed the cross-section by 1% on average, and moved the edge and peaks by at most 0.1 eV, though a faint peak can come or go. No larger cell was tried, and no second code has repeated a spectrum.", "lab_check": "Six measured peaks of crystalline β-Ga₂O₃, In₂O₃ and Mg(OH)₂ were compared with our nearest ones. On the scale that we had fixed beforehand, from the highest peaks of ZnO and MgO, r²SCAN's with a whole hole were 1.0 eV off on average, or 30% of the peaks' spacing, which misses our bar of 15%. That matched different peaks of MgO, so after seeing the spectra we set the scale here on ZnO alone. On it the miss is 0.5 eV (15%) with a whole hole in either functional, which is no fresh test. Half a hole does as well on the oxides, but gives no separate first peak in the hydroxide. The heights weren't checked, and we found no measured spectrum of a film like these or of a defect.", "series": "O K edges: oxygen vacancies in amorphous Ga–Zn oxide (Ga:Zn = 5:1)", "cell": {"name": "cell 8, site 146", "atoms_with_no_defect": "Ga60 Zn12 O102", "side_Å": 12.8, "film's_density_g/cm³": 5.2}, "charge": "0", "metals_about_the_vacant_site_in_the_perfect_film": "Ga2Zn", "atoms_within_4_Å_of_the_defect_or_described_below,_by_their_numbers_in_this_cell,_xyz_in_Å": "the vacant site: 0.00 0.00 0.00; Ga 24: 0.76 0.84 0.60; Zn 67: 0.89 -1.58 -0.34; Ga 7: -2.13 0.80 -0.83; O 79: -1.37 -0.47 -1.98; O 85: -0.68 1.98 1.32; O 109: -2.78 0.12 0.72; O 86: 1.92 2.20 -0.13; Ga 35: -1.82 0.57 2.23; O 121: -0.90 -0.95 2.70; O 143: 1.70 0.94 2.31; O 149: -1.34 2.47 -1.21; O 81: -0.54 -2.98 -0.91; O 112: 2.50 -1.33 -1.57; O 80: 0.65 1.18 -3.14; Zn 68: 0.90 -0.57 3.29; Zn 65: 1.38 2.51 -1.98; O 96: 3.32 -0.97 1.04; Ga 34: -0.95 0.31 -3.63; O 130: 1.89 -3.23 0.57; Ga 15: -1.06 3.71 0.23; Ga 5: 3.49 0.71 1.70; Ga 55: -2.33 -1.99 -2.57", "O": "atom 79", "is": "the most changed O within 4 Å", "neighbours_(and_how_many_O_each_metal_has)": "Ga at 1.87 Å (4 O), Ga at 1.88 Å (5 O), Ga at 1.89 Å (4 O)", "from_the_defect_Å": 2.45, "in_the_perfect_film": "Ga at 1.85 Å (4 O), Ga at 1.85 Å (4 O), Ga at 1.89 Å (5 O)", "moved_from_there_Å": 0.22, "initial-state_shift_in_r²SCAN_eV": 0.37, "of_which_the_change_from_the_perfect_film_eV": 0.44, "absorption_in_the_perfect_film": {"cross-section_in_Mb_at_every_0.5_eV_from_528_eV": {"r²SCAN, whole hole": "0.00 0.00 0.00 0.00 0.00 0.00 0.00 0.01 0.02 0.07 0.16 0.31 0.60 1.06 1.33 1.27 1.11 0.92 0.88 0.87 0.89 1.02 0.95 0.73 0.59 0.48 0.43 0.45 0.48 0.45 0.35 0.30 0.30 0.31 0.31 0.33 0.38 0.40 0.40 0.41 0.44", "r²SCAN, half a hole": "0.00 0.00 0.00 0.00 0.00 0.00 0.00 0.02 0.04 0.09 0.15 0.24 0.42 0.67 0.92 1.13 1.12 1.01 1.03 1.05 1.14 1.30 1.29 1.12 0.85 0.64 0.58 0.59 0.63 0.56 0.44 0.40 0.38 0.37 0.38 0.42 0.44 0.44 0.45 0.49 0.52", "LAK, whole hole": "0.00 0.00 0.00 0.00 0.00 0.00 0.00 0.01 0.03 0.08 0.17 0.32 0.61 1.04 1.27 1.26 1.11 0.92 0.85 0.82 0.89 0.98 0.85 0.66 0.55 0.45 0.41 0.44 0.47 0.44 0.35 0.30 0.31 0.32 0.32 0.34 0.37 0.38 0.38 0.40 0.43"}, "peaks_in_eV_(and_Mb)": {"r²SCAN, whole hole": "535.1 (1.33), 538.6 (1.03), 542.1 (0.48)", "r²SCAN, half a hole": "535.7 (1.15), 538.7 (1.32), 542.0 (0.64)", "LAK, whole hole": "535.1 (1.28), 538.5 (0.98), 542.1 (0.47)"}, "edge_eV": {"r²SCAN, whole hole": 533.32, "r²SCAN, half a hole": 533.53, "LAK, whole hole": 533.3}, "mean_energy_eV": {"r²SCAN, whole hole": 539.01, "r²SCAN, half a hole": 539.51, "LAK, whole hole": 539.0}}, "absorption_with_the_defect": {"cross-section_in_Mb_at_every_0.5_eV_from_528_eV": {"r²SCAN, whole hole": "0.00 0.00 0.00 0.00 0.00 0.00 0.00 0.00 0.03 0.11 0.26 0.50 0.82 1.23 1.42 1.28 1.12 0.97 0.78 0.65 0.62 0.73 0.80 0.76 0.66 0.54 0.49 0.50 0.50 0.46 0.42 0.38 0.33 0.30 0.29 0.32 0.37 0.37 0.36 0.37 0.37", "r²SCAN, half a hole": "0.00 0.00 0.00 0.00 0.00 0.00 0.00 0.02 0.05 0.13 0.23 0.34 0.57 0.91 1.17 1.30 1.28 1.14 1.04 0.89 0.85 0.92 0.99 1.03 0.90 0.72 0.66 0.66 0.64 0.61 0.55 0.47 0.41 0.36 0.37 0.42 0.43 0.42 0.42 0.43 0.43", "LAK, whole hole": "0.00 0.00 0.00 0.00 0.00 0.00 0.00 0.01 0.04 0.12 0.28 0.52 0.83 1.19 1.35 1.25 1.12 0.93 0.73 0.61 0.60 0.71 0.76 0.70 0.63 0.52 0.47 0.48 0.49 0.46 0.43 0.37 0.32 0.30 0.30 0.33 0.37 0.36 0.35 0.35 0.35"}, "peaks_in_eV_(and_Mb)": {"r²SCAN, whole hole": "535.0 (1.42), 539.0 (0.80)", "r²SCAN, half a hole": "535.7 (1.31), 539.4 (1.03)", "LAK, whole hole": "535.0 (1.35), 538.9 (0.76)"}, "edge_eV": {"r²SCAN, whole hole": 532.97, "r²SCAN, half a hole": 533.09, "LAK, whole hole": 532.93}, "mean_energy_eV": {"r²SCAN, whole hole": 538.81, "r²SCAN, half a hole": 539.27, "LAK, whole hole": 538.81}}, "change_from_the_perfect_film_eV": {"edge": {"r²SCAN, whole hole": -0.35, "r²SCAN, half a hole": -0.44, "LAK, whole hole": -0.38}, "mean energy": {"r²SCAN, whole hole": -0.2, "r²SCAN, half a hole": -0.24, "LAK, whole hole": -0.19}}, "run_times": ["r²SCAN ground state, with core levels and field gradients, in VASP, 2 runs (173 to 174 atoms): 518 to 838 s each on 16 vCPUs (AMD EPYC, Intel Xeon).", "r²SCAN single point with a core hole, and its absorption at that density, in VASP, 2 runs (173 to 174 atoms): 2,084 to 3,473 s each on 16 vCPUs (AMD EPYC, Intel Xeon).", "r²SCAN single point with half a core hole, and its absorption at that density, in VASP, 2 runs (173 to 174 atoms): 1,744 to 1,927 s each on 16 vCPUs (AMD EPYC, Intel Xeon).", "LAK single point with a core hole, and its absorption at that density, in VASP, 2 runs (173 to 174 atoms): 1,956 to 2,201 s each on 16 vCPUs (AMD EPYC).", "LAK ground state, with core levels and field gradients, in VASP, 2 runs (173 to 174 atoms): 608 to 752 s each on 16 vCPUs (AMD EPYC)."]}